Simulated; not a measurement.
{"formula": "C19H13ClO2", "space_group": "P2_1", "property": "spin–orbit splittings at the band edges", "method": {"name": "r²SCAN with spin–orbit coupling", "program": "dft", "known_error": "In our tests on 11 semiconductors with no atom heavier than tellurium, r²SCAN's split-off energies were typically 5% under the measured ones (in Carrier and Wei, arXiv:cond-mat/0403409), while its gaps are usually too narrow, and its spin splittings have had only one test against measurement (Sakano et al., arXiv:1205.3005)."}, "notes": ["The bands, and so the gap, were made self-consistent with spin–orbit coupling, with no atom moved.", "Coordinates of k are in the reciprocal axes of the conventional cell.", "The remaining notes are on the crystal's structure and ground state.", "In a crystal of molecules, the gap in r²SCAN+rVV10 was typically 35 to 45% narrower than by G₀W₀ in our tests."], "structure": {"cell": {"a": 5.92, "b": 8.123, "c": 14.251, "beta": 98.15}, "sites": [["C", "2a", 0.0164, 0.0049, 0.1429], ["C", "2a", 0.0564, 0.3656, 0.6828], ["C", "2a", 0.0772, 0.6929, 0.4521], ["C", "2a", 0.0514, 0.0959, 0.0561], ["C", "2a", 0.0859, 0.2957, 0.5946], ["C", "2a", 0.1461, 0.8286, 0.2775], ["C", "2a", 0.1853, 0.54, 0.8175], ["C", "2a", 0.1774, 0.8992, 0.1896], ["C", "2a", 0.2207, 0.4715, 0.7332], ["C", "2a", 0.2297, 0.964, 0.7449], ["C", "2a", 0.218, 0.0922, 0.9018], ["C", "2a", 0.2491, 0.0558, 1.0047], ["C", "2a", 0.2771, 0.6565, 0.413], ["C", "2a", 0.3107, 0.7229, 0.3274], ["C", "2a", 0.3213, 0.3636, 0.2021], ["C", "2a", 0.34, 0.8774, 0.6807], ["C", "2a", 0.3406, 1, 0.8355], ["C", "2a", 0.4333, 0.4505, 0.1388], ["C", "2a", 0.4368, 0.3274, 0.2915], ["H", "2a", 0.052, 0.6378, 0.5192], ["H", "2a", 0.0556, 0.0047, 0.7236], ["H", "2a", 0.0528, 0.1432, 0.8729], ["H", "2a", 0.1457, 0.3259, 0.1829], ["H", "2a", 0.2403, 0.3234, 0.5646], ["H", "2a", 0.254, 0.8504, 0.6101], ["H", "2a", 0.3078, 0.6244, 0.8554], ["H", "2a", 0.3318, 0.8686, 0.1605], ["H", "2a", 0.3678, 0.9585, 0.0298], ["H", "2a", 0.3745, 0.4993, 0.7028], ["H", "2a", 0.3441, 0.4806, 0.0692], ["H", "2a", 0.404, 0.5751, 0.4506], ["H", "2a", 0.4636, 0.6943, 0.2968], ["O", "2a", 0.0756, 0.7091, 0.9732], ["O", "2a", 0.3501, 0.1982, 0.9679], ["Cl", "2a", 0.2948, 0.2192, 0.3709]], "relaxed_in": "r²SCAN+rVV10", "starting_structure": "a measured one from the Crystallography Open Database"}, "values": {"r²SCAN_gap_without_the_coupling_eV": 2.75, "r²SCAN_gap_with_the_coupling_eV": 2.75, "valence_top_at": "zone-boundary point k = (0.5, 0.5, 0)", "conduction_bottom_at": "zone-boundary point k = (0.5, 0, 0)", "valence_spin_splitting_meV": 0, "conduction_spin_splitting_meV": 0, "conduction_spin_splitting_coefficient_α_eV_Å": "under 0.05"}, "ground_state": {"method": "r²SCAN+rVV10", "program": "dft", "energy_above_hull_meV_per_atom": 237, "magnetic_order": "none"}, "notes_on_the_results": {"notes": ["Without the coupling, neither edge is a threefold level that lies clear of the other bands, so no split-off energy is given.", "Spins at the valence edge: the band's two branches lie within 1 meV of each other. At the zone-boundary point k = (0.5, 0.5, 0) the level is fourfold, or nearly, so no one linear coefficient describes it.", "Spins at the conduction edge: the band's two branches lie within 1 meV of each other. Near the zone-boundary point k = (0.5, 0, 0) they have no splitting that is linear in k, or one with a coefficient under 0.05 eV Å.", "The remaining notes are on the crystal's structure and ground state.", "Its volume ends 8% smaller than in the measured structure from which it began. The calculation leaves out thermal and zero-point expansion."]}, "run_times": {"this_property": ["r²SCAN single point, 2 runs (70 atoms): 8 s (16 k-points) and 19 s (60 k-points) on 16 vCPUs (AMD EPYC).", "r²SCAN single point with band energies, 3 runs (70 atoms, 16 k-points): from 15 s (bands at 15 k-points) to 40 s (bands at 47 k-points) on 16 vCPUs (AMD EPYC), summing to 79 s.", "r²SCAN+SOC single point with band energies (70 atoms, 16 k-points, with a search for the band edges over many further k-points): 1.9 min on 16 vCPUs (AMD EPYC).", "Together these used 58 vCPU-minutes."]}}